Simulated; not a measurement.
{"formula": "SrMgBiF", "space_group": "P4/nmm", "property": "band gap", "method": {"name": "HSE06, without phonons or spin–orbit coupling, but for the values that name the coupling", "program": "dft", "known_error": "In our tests on 56 compounds of Tl, Pb or Bi, HSE06 without spin–orbit coupling missed the measured gap by 0.5 eV on average, and was usually too wide."}, "notes": ["HSE06's band edges were sought on its k-mesh, at points where the ground state's bands lie at or near their edges, and where its own levels pointed to a narrower gap. So a place that symmetry doesn't fix is usually taken from those bands, and is only rough.", "The change that spin–orbit coupling makes to the gap is from HSE06 made self-consistent with it.", "The gap with the coupling is the one to compare with measurement.", "In our tests on 16 gaps under 4 eV, HSE06 with the coupling was 0.2 eV narrower than measured on average, and it can be 1 eV narrower in an ionic crystal.", "Coordinates of k are in the reciprocal axes of the conventional cell."], "structure": {"origin_choice": 2, "cell": {"a": 4.508, "c": 9.441}, "sites": [["Sr", "2c", 0.25, 0.25, 0.3763], ["Mg", "2a", 0.75, 0.25, 0], ["Bi", "2c", 0.25, 0.25, 0.8041], ["F", "2b", 0.75, 0.25, 0.5]], "relaxed_in": "r²SCAN+rVV10", "starting_structure": "a calculated one from the Alexandria database"}, "values": {"band_gap_eV": 1.35, "gap_type": "indirect", "valence_top_at": "near k = (0.24, 0, 0.46)", "conduction_bottom_at": "Γ", "least_direct_gap_eV": 1.4, "least_direct_gap_at": "Γ", "band_gap_with_spin_orbit_eV": 0.78, "gap_type_with_spin_orbit": "indirect, but nearly direct", "least_direct_gap_with_spin_orbit_eV": 0.8}, "ground_state": {"method": "r²SCAN+rVV10", "program": "dft", "energy_above_hull_meV_per_atom": 14, "band_gap_eV": 1.24, "band_gap_with_spin_orbit_eV": 0.72, "magnetic_order": "none"}, "run_times": {"this_property": ["HSE06 single point with band energies, 2 runs (8 atoms): 10 s (18 k-points, bands at 2 k-points) and 20 s (72 k-points, bands at 3 k-points) on 16 vCPUs (AMD EPYC).", "HSE06+SOC single point with band energies (8 atoms, 18 k-points, bands at 2 k-points): 52 s on 16 vCPUs (AMD EPYC).", "Together these used 22 vCPU-minutes."]}}